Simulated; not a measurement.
{"formula": "CsGdZnTe3", "space_group": "Cmcm", "property": "relaxed structure and ground state", "method": {"name": "r²SCAN+rVV10", "program": "dft", "spin_orbit_shift_from": {"band gap": "r²SCAN+rVV10+SOC", "formation energy": "r²SCAN+rVV10+SOC"}, "in_general": "The crystal is relaxed with density functional theory in a plane-wave PAW code, using r²SCAN+rVV10, with spin. That is r²SCAN, a meta-GGA functional, with the nonlocal rVV10 term for dispersion forces. DFT starts from a learned potential's guess (PET-MAD or PET-OMat) where that lies near the starting structure, and from the starting structure too where the guess goes far. A few collinear magnetic orders are tried wherever a moment survives, and the relaxation keeps the starting symmetry unless such an order lowers it. All this is at 0 K, for perfectly ordered crystals, without zero-point energy, spin–orbit coupling or a Hubbard U.", "caveats": ["The edges weren't searched for, so the gap with spin–orbit coupling may be narrower."]}, "values": {"volume_Å3_per_atom": 36.0, "density_g_per_cm3": 5.68, "formation_energy_eV_per_atom": -1.296, "cohesive_energy_eV_per_atom": 3.67, "band_gap_eV": 1.79, "least_direct_gap_eV": 1.79, "formation_energy_with_spin_orbit_eV_per_atom": -1.289, "band_gap_with_spin_orbit_eV": 1.54, "magnetic_order": "antiferromagnetic", "net_spin_moment_μB_per_formula_unit": 0.0, "largest_atomic_spin_moment_μB": 7.02}, "structure": {"cell": {"a": 4.413, "b": 16.711, "c": 11.714}, "sites": [["Cs", "4c", 0, 0.2563, 0.25], ["Gd", "4a", 0, 0, 0], ["Zn", "4c", 0, 0.5403, 0.25], ["Te", "4c", 0, 0.9419, 0.25], ["Te", "8f", 0, 0.376, 0.5592]], "relaxed_in": "r²SCAN+rVV10", "starting_structure": "a measured one from the Crystallography Open Database", "before_relaxation": {"space_group": "Cmcm", "cell": {"a": 4.416, "b": 16.715, "c": 11.699}, "sites": [["Cs", "4c", 0, 0.2562, 0.25], ["Gd", "4a", 0, 0, 0], ["Zn", "4c", 0, 0.54, 0.25], ["Te", "4c", 0, 0.9411, 0.25], ["Te", "8f", 0, 0.3762, 0.5584]]}}, "measured": ["Measured at 153 K: a = 4.416 Å, b = 16.715 Å and c = 11.699 Å (Yao et al., Inorganic Chemistry, 2004; COD 4312032). The relaxed volume is the same. In the measured cell, the relaxed fractional coordinates put every atom within 0.02 Å of its measured place."], "notes_on_the_results": {"notes": ["Relaxed CsGdZnTe₃: space group Cmcm, 12 atoms in the primitive cell, 36.00 Å³ per atom, 5.68 g/cm³", "Neighbours: Cs has 8 Te (2 at 3.81, 4 at 3.84 and 2 at 4.14 Å). Gd has 6 Te (2 at 3.09 and 4 at 3.11 Å) [GdTe₆ octahedron]. Zn has 4 Te (2 at 2.64 and 2 at 2.75 Å) [ZnTe₄ tetrahedron, angles 107 to 116°]. Te1 has 2 Zn at 2.75 Å (107° apart), 2 Gd at 3.09 Å and 2 Cs at 3.81 Å. Te2 has 1 Zn at 2.64 Å, 2 Gd at 3.11 Å and 3 Cs (2 at 3.84 and 1 at 4.14 Å). The shortest Gd–Zn distance is 3.73 Å.", "Formation energy: −1.296 eV per atom, from bcc Cs (space group Im-3m), ferromagnetic hcp Gd (space group P6_3/mmc), hcp Zn (space group P6_3/mmc) and trigonal Te (space group P3_121).", "Magnetism: antiferromagnetic, with no net moment. Spins are opposed in all of the Gd–Gd pairs at 4.41 Å and in all at 5.86 Å. The spins form alternating (112) layers, 3.4 Å apart. The pairs that Te bridges at over 140° are Gd–Te–Gd at 5.86 Å (143°), all opposed. The moments within atomic spheres, whose radii are about 0.4 of each atom's shortest bond and so grow with it, are Gd ±7.02 μB.", "This is the lowest state found from nine collinear starts. On the structure relaxed from parallel spins, rougher runs with fewer k-points give the states these energies in meV per Gd, by the share of Gd–Gd pairs that are opposed: this order (all at 4.41 Å, all at 5.86 Å and half at 8.64 Å), −2.6; none at 4.41 Å, all at 5.86 Å and none at 8.64 Å, −1.6; none at 4.41 Å, all at 5.86 Å and all at 8.64 Å, −1.6; all at 4.41 Å, half at 5.86 Å and half at 8.64 Å, −1.6; parallel, 0. With the full k-points, and relaxed only where that promised a gain, this state lies 1.9 meV per Gd below parallel spins. Relaxing this order promised next to no gain, so its structure is the one to which the parallel start relaxed. The list leaves out further states, from −0.8 up.", "Band gap (r²SCAN+rVV10): 1.79 eV, direct. That is in the zone of the magnetic cell, which is twice as large as the crystal's primitive cell and folds its bands.", "Band gap in r²SCAN+rVV10, with spin–orbit coupling: 1.54 eV, against 1.79 eV without it. The edges weren't searched for, so the gap with it may be narrower.", "Spin moments in μB with the coupling (and without it, on the same k-mesh), given without their signs, and started from the ground state's own along c: Gd 6.99 (7.02). Orbital moments aren't counted.", "In r²SCAN+rVV10 the coupling raises the formation energy by 0.007 eV per atom, to −1.289."]}, "run_times": {"this_calculation": ["r²SCAN+rVV10 single point, 8 runs (spin-polarised): from 17 s (12 atoms, 20 k-points, light settings) to 51 s (24 atoms, 10 k-points, light settings) on 4 vCPUs (Intel Xeon), summing to 4.3 min.", "r²SCAN+rVV10 single point, 6 runs (24 atoms, spin-polarised): from 7 s to 15 s (both of those: 12 k-points, light settings) on 16 vCPUs, summing to 70 s.", "r²SCAN+rVV10 relaxation, 4 runs (spin-polarised): from 15 s (12 atoms, 24 k-points, 6 steps) to 51 s (12 atoms, 144 k-points, 3 steps) on 16 vCPUs, summing to 2.2 min.", "r²SCAN+rVV10 single point with band energies, 2 runs (24 atoms, 72 k-points, spin-polarised): 33 s (bands at 16 k-points) and 58 s (bands at 54 k-points) on 16 vCPUs (AMD EPYC).", "r²SCAN+rVV10+SOC single point with band energies (24 atoms, 8 k-points, bands at 10 k-points): 12 min on 16 vCPUs (Intel Xeon).", "Together these used 4.7 vCPU-hours."]}}